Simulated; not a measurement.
{"formula": "Os(NH3)4(NO)Cl3", "space_group": "I4mm", "property": "phonon spectrum", "method": {"name": "harmonic phonons by finite displacements in r²SCAN+rVV10", "program": "Our DFT code for the forces and phonopy 4.13 for the interpolation, with our own scripts for the force constants and sums", "known_error": "In our tests of r²SCAN, 11 of 136 crystals with a measured structure had an imaginary mode, and in 7 crystals whose lowest mode was at 20i to 73i cm⁻¹, VASP's lay within 9 cm⁻¹ of it."}, "notes": ["The force constants are from frozen waves at 4 distinct wavevectors, on a superlattice that is at least 13 Å across.", "The LO–TO splitting is from Born charges and ε∞ found by perturbation theory in our DFT code with r²SCAN.", "The optical frequencies at Γ are without the shift of the longitudinal modes.", "The zone's boundary is listed only where a wave doubles the cell.", "The low modes, which move whole molecules or free atoms against one another, weren't tested against measurement.", "The dispersion's lines are in the reciprocal axes of the conventional cell, and run from Γ up to the wave that doubles the primitive cell. A point with * is interpolated, which is least sure for the lowest branches, and can make a real mode imaginary. At ζ = 0 the longitudinal modes have their shift for that direction.", "A negative frequency is an imaginary one.", "Wavevectors q are in the reciprocal axes of the conventional cell.", "The values leave out spin–orbit coupling.", "The remaining notes are on the crystal's structure and ground state.", "In a crystal of molecules, the gap in r²SCAN+rVV10 was typically 35 to 45% narrower than by G₀W₀ in our tests.", "With spin–orbit coupling a gap in r²SCAN+rVV10 is usually too narrow, so it needn't be nearer the real one than the gap without."], "caution": "Some of these results are doubtful; see the notes after them.", "values": {"has_imaginary_modes": true, "most_imaginary_frequency_cm-1": -135, "most_imaginary_at": "Γ", "highest_frequency_cm-1": 3522, "optical_frequencies_at_gamma_cm-1": [-135, -107, 45, 45, 80, 80, 112, 112, 114, 129, 129, 131, 131, 142, 171, 224, 240, 240, 259, 278, 281, 281, 329, 483, 483, 513, 529, 625, 625, 654, 805, 823, 823, 847, 894, 904, 904, 906, 1311, 1338, 1338, 1369, 1575, 1578, 1578, 1631, 1636, 1636, 1643, 1679, 1837, 3283, 3284, 3284, 3309, 3345, 3350, 3350, 3382, 3514, 3514, 3514, 3515], "highest_longitudinal_frequency_at_gamma_cm-1": 3521, "frequencies_at_zone_boundary_cm-1": {"q = (1/2, 1/2, 0)": [-117, -110, -32, 42, 58, 65, 73, 88, 90, 110, 119, 120, 128, 133, 145, 146, 162, 203, 229, 235, 242, 258, 262, 282, 290, 331, 482, 483, 519, 526, 627, 628, 654, 822, 825, 828, 850, 878, 889, 904, 911, 1339, 1342, 1343, 1345, 1575, 1575, 1577, 1611, 1631, 1643, 1649, 1654, 1847, 3288, 3289, 3293, 3300, 3349, 3351, 3367, 3372, 3514, 3514, 3515, 3517], "q = (0, 0, 1)": [-101, -101, -21, 62, 64, 64, 77, 77, 100, 107, 107, 118, 118, 147, 153, 153, 178, 208, 219, 219, 242, 277, 277, 282, 285, 336, 480, 480, 514, 531, 627, 627, 654, 804, 828, 828, 840, 890, 905, 905, 916, 1314, 1336, 1336, 1376, 1560, 1579, 1579, 1585, 1621, 1642, 1642, 1661, 1861, 3284, 3286, 3286, 3321, 3345, 3350, 3350, 3386, 3513, 3513, 3515, 3522], "q = (1/2, 0, 1/2)": [-94, -68, 11, 40, 45, 66, 78, 82, 103, 107, 114, 116, 119, 130, 138, 142, 150, 190, 228, 236, 238, 266, 271, 273, 291, 334, 480, 483, 516, 528, 626, 628, 654, 813, 821, 832, 848, 882, 896, 901, 915, 1322, 1330, 1349, 1359, 1571, 1575, 1598, 1602, 1628, 1636, 1653, 1662, 1854, 3282, 3286, 3294, 3304, 3347, 3348, 3370, 3373, 3514, 3515, 3516, 3517]}, "dispersion_cm-1": {"(ζ, 0, 0)": {"ζ = 0": [-135, -107, 0, 0, 0, 45, 80, 80, 110, 112, 114, 120, 129, 131, 131, 142, 143, 171, 224, 240, 242, 259, 278, 281, 295, 329, 483, 484, 513, 529, 625, 627, 654, 805, 823, 824, 847, 894, 904, 906, 911, 1311, 1338, 1342, 1369, 1575, 1578, 1580, 1631, 1636, 1637, 1643, 1679, 1837, 3283, 3284, 3287, 3309, 3345, 3350, 3368, 3382, 3514, 3514, 3514, 3515], "ζ = 1/6*": [-135, -106, -8, 8, 30, 39, 79, 81, 110, 111, 113, 127, 128, 131, 131, 142, 145, 176, 224, 241, 241, 259, 276, 279, 296, 330, 482, 484, 514, 528, 625, 627, 654, 807, 823, 826, 847, 891, 902, 904, 914, 1313, 1337, 1344, 1367, 1575, 1577, 1580, 1631, 1634, 1636, 1643, 1677, 1839, 3283, 3284, 3288, 3308, 3346, 3350, 3369, 3381, 3513, 3514, 3514, 3515], "ζ = 1/2*": [-127, -99, -42, 34, 47, 67, 75, 81, 110, 110, 118, 119, 121, 137, 143, 145, 171, 191, 222, 233, 243, 266, 272, 272, 296, 332, 480, 484, 516, 528, 626, 628, 654, 813, 822, 832, 847, 883, 895, 901, 918, 1324, 1330, 1353, 1359, 1568, 1576, 1582, 1611, 1627, 1638, 1649, 1663, 1848, 3283, 3286, 3294, 3305, 3346, 3348, 3369, 3377, 3513, 3514, 3515, 3518], "ζ = 1": [-101, -101, -21, 62, 64, 64, 77, 77, 100, 107, 107, 118, 118, 147, 153, 153, 178, 208, 219, 219, 242, 277, 277, 282, 285, 336, 480, 480, 514, 531, 627, 627, 654, 804, 828, 828, 840, 890, 905, 905, 916, 1314, 1336, 1336, 1376, 1560, 1579, 1579, 1585, 1621, 1642, 1642, 1661, 1861, 3284, 3286, 3286, 3321, 3345, 3350, 3350, 3386, 3513, 3513, 3515, 3522]}, "(ζ, ζ, 0)": {"ζ = 0": [-135, -107, 0, 0, 0, 45, 80, 80, 110, 112, 114, 120, 129, 131, 131, 142, 143, 171, 224, 240, 242, 259, 278, 281, 295, 329, 483, 484, 513, 529, 625, 627, 654, 805, 823, 824, 847, 894, 904, 906, 911, 1311, 1338, 1342, 1369, 1575, 1578, 1580, 1631, 1636, 1637, 1643, 1679, 1837, 3283, 3284, 3287, 3309, 3345, 3350, 3368, 3382, 3514, 3514, 3514, 3515], "ζ = 1/8*": [-135, -106, -9, 20, 27, 42, 79, 81, 110, 112, 113, 124, 129, 131, 132, 143, 144, 177, 225, 240, 242, 259, 273, 284, 295, 330, 483, 484, 514, 528, 625, 627, 654, 807, 824, 825, 847, 891, 900, 908, 911, 1314, 1339, 1342, 1367, 1575, 1578, 1579, 1631, 1633, 1637, 1643, 1676, 1839, 3284, 3285, 3287, 3308, 3346, 3350, 3368, 3381, 3514, 3514, 3514, 3515], "ζ = 1/4*": [-133, -103, 20, 25, 42, 45, 75, 82, 110, 113, 115, 116, 129, 132, 140, 145, 149, 188, 226, 239, 240, 260, 266, 284, 293, 330, 482, 483, 516, 528, 626, 627, 654, 812, 826, 826, 848, 885, 894, 908, 911, 1321, 1341, 1343, 1361, 1575, 1577, 1578, 1624, 1631, 1640, 1643, 1670, 1842, 3285, 3287, 3288, 3305, 3347, 3350, 3370, 3376, 3514, 3514, 3515, 3515], "ζ = 1/2": [-117, -110, -32, 42, 58, 65, 73, 88, 90, 110, 119, 120, 128, 133, 145, 146, 162, 203, 229, 235, 242, 258, 262, 282, 290, 331, 482, 483, 519, 526, 627, 628, 654, 822, 825, 828, 850, 878, 889, 904, 911, 1339, 1342, 1343, 1345, 1575, 1575, 1577, 1611, 1631, 1643, 1649, 1654, 1847, 3288, 3289, 3293, 3300, 3349, 3351, 3367, 3372, 3514, 3514, 3515, 3517]}, "(0, 0, ζ)": {"ζ = 0": [-135, -107, 0, 0, 0, 45, 45, 80, 80, 112, 112, 124, 129, 129, 131, 131, 142, 171, 224, 240, 240, 273, 278, 281, 281, 345, 483, 483, 513, 529, 625, 625, 654, 805, 823, 823, 847, 896, 904, 904, 906, 1311, 1338, 1338, 1371, 1575, 1578, 1578, 1631, 1636, 1636, 1643, 1688, 1866, 3283, 3284, 3284, 3320, 3345, 3350, 3350, 3382, 3514, 3514, 3514, 3521], "ζ = 1/2*": [-74, -60, -60, 43, 43, 59, 70, 83, 83, 109, 109, 120, 120, 137, 143, 143, 149, 176, 230, 230, 231, 278, 279, 279, 280, 340, 481, 481, 513, 529, 626, 626, 656, 806, 826, 826, 843, 893, 904, 904, 909, 1312, 1336, 1336, 1371, 1567, 1580, 1580, 1618, 1626, 1639, 1639, 1676, 1862, 3283, 3284, 3284, 3319, 3346, 3350, 3350, 3384, 3513, 3513, 3514, 3522], "ζ = 1": [-101, -101, -21, 62, 64, 64, 77, 77, 100, 107, 107, 118, 118, 147, 153, 153, 178, 208, 219, 219, 242, 277, 277, 282, 285, 336, 480, 480, 514, 531, 627, 627, 654, 804, 828, 828, 840, 890, 905, 905, 916, 1314, 1336, 1336, 1376, 1560, 1579, 1579, 1585, 1621, 1642, 1642, 1661, 1861, 3284, 3286, 3286, 3321, 3345, 3350, 3350, 3386, 3513, 3513, 3515, 3522]}}, "density_of_states": {"bin_width_cm-1": 200, "percent_of_modes": [23, 12, 6, 5, 12, 0, 6, 5, 7, 2, 0, 0, 0, 0, 0, 0, 12, 6], "percent_imaginary": 4.5}, "mean_frequency_cm-1": null, "zero_point_energy_meV_per_atom": null, "vibrational_entropy_J_per_K_mol_atoms": null, "isochoric_heat_capacity_J_per_K_mol_atoms": null}, "structure": {"cell": {"a": 7.341, "c": 8.322}, "sites": [["Os", "2a", 0, 0, 0.0154], ["O", "2a", 0, 0, 0.3632], ["N", "2a", 0, 0, 0.2233], ["N", "8c", 0.2038, 0.2038, 0.0018], ["H", "8c", 0.2318, 0.2318, 0.8847], ["H", "16e", 0.1621, 0.3218, 0.0566], ["Cl", "2a", 0, 0, 0.7347], ["Cl", "4b", 0, 0.5, 0.2409]], "relaxed_in": "r²SCAN+rVV10", "starting_structure": "a measured one from the Crystallography Open Database"}, "ground_state": {"method": "r²SCAN+rVV10", "program": "our DFT code", "energy_above_hull_meV_per_atom": 63, "magnetic_order": "none"}, "notes_on_the_results": {"notes": ["There are imaginary modes at 4 of the 4 wavevectors that were calculated. The lowest calculated mode is 135i cm⁻¹ at Γ. It has 86% of its kinetic energy on H and 14% on N. H moves furthest. So the crystal would distort at 0 K, unless zero-point motion prevents it. Heat can make such a structure stable, which harmonic phonons can't show.", "The sums over the modes don't count as values, since they need every mode to be real. With every imaginary mode, which is 4.5% of all, taken as a real one of the same size, the sums over the zone give a mean frequency of 1146 cm⁻¹, a zero-point energy of 213.1 meV per atom, and at 298 K an entropy of 15.8 and a heat capacity of 11.8 J/(K·mol of atoms). The lowest gap in the spectrum runs from 208 to 219 cm⁻¹."]}, "run_times": {"this_property": ["Our DFT code, r²SCAN+rVV10 single point (22 atoms, 4×4×4 k-mesh): 13 s on 4 vCPUs (Intel Xeon).", "Our DFT code, r²SCAN+rVV10 single point, 92 runs: from 5 s (22 atoms, 4×4×4 k-mesh) to 54 s (44 atoms, 32 k-points) on 16 vCPUs (Intel Xeon), summing to 20 min.", "Our DFT code, r²SCAN DFPT permittivity and Born charges with their ground state (22 atoms, 4×4×4 k-mesh, further k-points of its own for the field's response): 6 s on 16 vCPUs (Intel Xeon).", "phonopy, phonon spectrum and thermal properties from given force constants (22 atoms): 5 s on 4 vCPUs (AMD EPYC).", "phonopy, phonon density of states from given force constants (22 atoms): 2 s on 4 vCPUs (AMD EPYC).", "phonopy, phonon dispersion from given force constants (22 atoms): 2 s on 4 vCPUs (AMD EPYC).", "Together these used 5.3 vCPU-hours."]}}